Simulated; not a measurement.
{"material": "amorphous Ta₈₁Nb₁₉ oxide", "family": "optical oxide films and glasses", "design": {"base": "Ta", "second": "Nb", "second_percent": 19, "third": null, "third_percent": 0, "fourth": null, "fourth_percent": 0}, "nominal_atomic_percent": {"Nb": 5.43, "O": 71.43, "Ta": 23.14}, "method": "One cell of this glass, which learned potentials quenched from the melt and DFT then relaxed. One cell's values scatter about the glass's. Springs kept the hot anions from pairing. So fast a quench leaves more disorder than a real glass has, and the composition may really crystallise or unmix. VASP then calculated the cells in r²SCAN+rVV10 at one k-point, without spin. A cell counts as relaxed if no force is over 0.15 eV/Å. A learned potential proposes how the ions follow a strain or a field, and directions in which it slides are pinned. That can leave one cell's modulus a fifth too high. The moduli are Voigt's averages, an upper bound. Neighbours are counted within 1.32 times the cation's usual distance to its three nearest anions, and their means are over the cations. The mean bond length averages each kind of bond's median. The formation energy is from the elements' crystals and molecules, whose runs had their own cutoff and k-meshes, with no correction. The electrons' responses are plain r²SCAN's. The spectrum is of independent electrons on a finer mesh, with the empty bands raised by HSE06's shift. Tauc's line is fitted where α is 30,000 to 200,000 per cm, and no gap is given where it ends well below the cells' lowest transitions. The index is at 633 nm, from ε∞ in a finite field, with that spectrum's dispersion.", "check_against_measurements": {"summary": "Against measurements on dense films and bulk glasses of oxides and oxynitrides, this method's mean error, and its root-mean-square error in a change, were: density 1% low and 5% (45 cases); Young's modulus 18% low and 21% (29 cases); index 1% high and 3% (34 cases); dielectric constant κ 3% low and 37% (76 cases); Tauc gap 13% low and 23% (31 cases, and 1 with no value). Over amorphous materials of all sorts, they were 1% high and 2% for 50 bond lengths, and 1% high and 13% for 53 coordination numbers. No formation energy or thermal conductivity was compared.", "properties": {"density": {"bar": "met", "least_change_taken_as_resolved": "12%"}, "Young's modulus": {"bar": "missed, with an error in a change of 21% (23% among films), against a bar of 11% and 64% for predicting no change", "least_change_taken_as_resolved": "26%"}, "refractive index": {"bar": "missed, with an error in a change of 4.1% among films, against a bar of 3.5% and 19% for predicting no change", "least_change_taken_as_resolved": "7%"}, "dielectric constant κ": {"bar": "missed, with an error in a change of 37% (45% among films), against a bar of 15% and 90% for predicting no change", "least_change_taken_as_resolved": "57%"}, "Tauc gap": {"bar": "missed, with an error in a change of 23%, against a bar of 9% and 39% for predicting no change", "least_change_taken_as_resolved": "26%"}, "mean bond length": {"bar": "missed, with an error in a change of 2.7% among films, against a bar of 2% and 22% for predicting no change", "least_change_taken_as_resolved": "4%"}, "mean coordination number": {"bar": "missed, with an error in a change of 13% (15% among films), against a bar of 10% and 69% for predicting no change", "least_change_taken_as_resolved": "17%"}}}, "atoms_in_the_cell": {"Nb": 5, "O": 70, "Ta": 23}, "density_g_per_cm3": 6.845, "youngs_modulus_gpa": 81.474, "mean_coordination": 5.607, "mean_bond_length_angstrom": 1.958, "formation_energy_ev_per_atom": -2.981, "static_dielectric_constant": 21.047, "refractive_index": 2.117, "tauc_gap_ev": 4.56, "bulk_modulus_gpa": 58.702, "shear_modulus_gpa": 32.11, "electronic_dielectric_constant": 4.282, "hse06_gap_between_levels_at_gamma_ev": 4.558, "failures": [], "structure_from_the_learned_potential": {"cubic_cell_side_angstrom": 11.22, "positions_angstrom": {"Nb": [[5.64, 6.699, 5.451], [9.641, 3.241, 3.076], [5.244, 8.299, 8.294], [4.593, 3.893, 3.727], [3.109, 0.754, 7.268]], "O": [[4.235, 7.488, 4.469], [2.128, 8.876, 3.079], [3.957, 11.042, 3.497], [2.59, 10.332, 0.896], [9.426, 3.444, 10.485], [1.94, 5.914, 7.034], [6.232, 7.32, 9.417], [0.148, 8.381, 4.855], [1.27, 1.46, 7.635], [10.596, 1.064, 11.066], [7.01, 10.732, 4.76], [7.525, 6.085, 6.301], [9.583, 10.224, 4.455], [3.408, 4.23, 9.07], [8.172, 0.534, 10.018], [6.791, 8.594, 0.459], [6.72, 6.617, 3.856], [6.52, 9.808, 8.484], [8.854, 1.704, 4.544], [4.52, 9.194, 10.177], [4.224, 7.932, 1.567], [1.167, 5.853, 9.652], [2.587, 3.599, 3.697], [10.617, 8.357, 0.744], [5.217, 10.956, 0.697], [5.868, 8.296, 6.497], [8.477, 7.144, 1.8], [4.346, 2.455, 2.239], [4.902, 4.924, 5.284], [3.84, 6.643, 10.218], [3.036, 10.604, 8.745], [7.957, 0.505, 7.267], [4.577, 11.125, 6.279], [8.837, 9.166, 10.094], [1.444, 8.447, 10.135], [10.731, 3.001, 6.24], [3.844, 1.913, 8.383], [6.162, 5.985, 0.832], [0.202, 10.497, 9.015], [5.291, 2.248, 4.813], [0.855, 3.158, 9.662], [2.623, 1.717, 5.616], [11.125, 3.825, 1.907], [1.471, 10.259, 6.671], [6.277, 4.124, 2.952], [1.728, 6.669, 1.418], [4.0, 5.457, 2.72], [4.279, 1.682, 10.881], [1.783, 6.328, 4.2], [10.579, 0.5, 6.16], [9.837, 5.073, 8.135], [10.515, 5.889, 5.712], [3.189, 8.127, 8.066], [0.209, 2.486, 3.836], [8.03, 3.36, 6.87], [9.413, 9.54, 7.272], [8.987, 4.337, 4.466], [2.029, 1.007, 10.281], [2.455, 3.576, 0.593], [4.727, 6.308, 7.515], [0.438, 8.111, 7.309], [10.34, 5.907, 11.002], [1.683, 1.197, 2.012], [6.524, 0.835, 2.814], [9.069, 1.641, 2.029], [9.94, 1.763, 8.435], [7.005, 2.369, 0.43], [1.04, 11.206, 4.284], [8.637, 4.36, 1.915], [8.582, 10.246, 1.882]], "Ta": [[0.846, 6.796, 5.732], [5.348, 0.442, 4.649], [8.252, 10.314, 8.668], [1.597, 9.204, 8.382], [0.736, 1.701, 5.519], [1.598, 3.018, 2.257], [8.852, 1.837, 11.215], [5.252, 7.537, 0.062], [7.297, 5.688, 2.276], [10.838, 9.759, 6.006], [8.39, 0.073, 3.543], [3.157, 6.005, 8.533], [2.218, 10.708, 2.904], [8.677, 8.746, 0.77], [5.6, 1.5, 1.281], [8.924, 4.962, 6.327], [9.095, 1.828, 6.678], [2.847, 2.796, 10.15], [10.767, 4.657, 9.672], [3.058, 7.094, 2.909], [0.632, 7.139, 0.023], [0.248, 1.102, 9.351], [3.674, 10.857, 10.765]]}}, "structure_relaxed_by_dft": {"cubic_cell_side_angstrom": 11.171, "positions_angstrom": {"Nb": [[5.654, 6.665, 5.455], [9.616, 3.216, 3.056], [5.222, 8.252, 8.27], [4.568, 3.842, 3.755], [3.097, 0.714, 7.217]], "O": [[4.226, 7.448, 4.479], [2.113, 8.814, 3.077], [3.891, 10.973, 3.51], [2.571, 10.284, 0.92], [9.353, 3.456, 10.381], [1.919, 5.874, 6.97], [6.236, 7.269, 9.373], [0.192, 8.376, 4.772], [1.252, 1.503, 7.605], [10.574, 1.138, 11.053], [6.986, 10.623, 4.721], [7.523, 6.116, 6.286], [9.571, 10.214, 4.411], [3.412, 4.207, 8.989], [8.181, 0.489, 10.007], [6.781, 8.548, 0.465], [6.695, 6.508, 3.832], [6.526, 9.744, 8.479], [8.789, 1.709, 4.531], [4.515, 9.157, 10.146], [4.237, 7.916, 1.578], [1.186, 5.847, 9.596], [2.569, 3.599, 3.78], [10.623, 8.328, 0.822], [5.196, 10.936, 0.726], [5.847, 8.293, 6.473], [8.448, 7.049, 1.773], [4.189, 2.427, 2.247], [4.934, 4.883, 5.288], [3.842, 6.621, 10.154], [3.012, 10.547, 8.738], [7.868, 0.521, 7.273], [4.565, 11.014, 6.281], [8.849, 9.051, 10.035], [1.447, 8.444, 10.12], [10.623, 3.058, 6.221], [3.813, 1.873, 8.353], [6.138, 5.933, 0.835], [0.157, 10.476, 8.959], [5.258, 2.196, 4.83], [0.847, 3.173, 9.621], [2.613, 1.683, 5.583], [11.12, 3.804, 1.884], [1.526, 10.27, 6.653], [6.226, 3.988, 2.863], [1.776, 6.601, 1.412], [4.006, 5.404, 2.721], [4.261, 1.69, 10.846], [1.782, 6.277, 4.147], [10.509, 0.541, 6.165], [9.795, 5.113, 8.065], [10.461, 5.877, 5.589], [3.15, 8.089, 8.035], [0.207, 2.508, 3.839], [7.938, 3.38, 6.804], [9.397, 9.526, 7.182], [8.888, 4.355, 4.375], [2.019, 1.01, 10.243], [2.469, 3.599, 0.584], [4.716, 6.296, 7.468], [0.447, 8.113, 7.236], [10.296, 5.917, 10.949], [1.632, 1.19, 2.041], [6.47, 0.857, 2.829], [9.02, 1.602, 2.032], [9.864, 1.784, 8.393], [6.95, 2.366, 0.409], [0.965, 11.132, 4.327], [8.621, 4.25, 1.809], [8.542, 10.185, 1.857]], "Ta": [[0.846, 6.778, 5.662], [5.323, 0.387, 4.636], [8.267, 10.236, 8.625], [1.57, 9.183, 8.366], [0.716, 1.739, 5.537], [1.653, 3.019, 2.268], [8.795, 1.851, 11.168], [5.252, 7.493, 0.066], [7.287, 5.577, 2.265], [10.842, 9.766, 5.914], [8.341, 0.076, 3.499], [3.118, 5.983, 8.481], [2.153, 10.642, 2.91], [8.67, 8.667, 0.768], [5.535, 1.541, 1.304], [8.901, 4.95, 6.278], [8.99, 1.829, 6.635], [2.831, 2.801, 10.095], [10.696, 4.662, 9.616], [3.095, 7.056, 2.905], [0.663, 7.109, 0.051], [0.221, 1.14, 9.313], [3.651, 10.82, 10.737]]}}, "run_times": ["melt and quench on the learned potential PET-MAD-S 1.6 (with VASP's single points, to correct its pressure), 6 runs (98 atoms): 6,843 to 9,165 s each on 4 vCPUs (AMD EPYC).", "r²SCAN+rVV10 relaxation in VASP, 6 runs (98 atoms): 529 to 1,696 s each on 16 vCPUs (AMD EPYC, Intel Xeon).", "r²SCAN response to a field in VASP, 4 runs (98 atoms): 1,409 to 3,408 s each on 16 vCPUs (AMD EPYC, Intel Xeon).", "r²SCAN+rVV10 force constants in VASP, 4 runs (98 atoms): 798 to 2,460 s each on 16 vCPUs (AMD EPYC, Intel Xeon).", "r²SCAN+rVV10 elastic constants in VASP, 6 runs (98 atoms): 886 to 1,674 s each on 16 vCPUs (AMD EPYC, Intel Xeon).", "HSE06 levels in VASP, 4 runs (98 atoms): 266 to 953 s each on 16 vCPUs (AMD EPYC, Intel Xeon).", "r²SCAN optical spectrum in VASP, 4 runs (98 atoms): 605 to 1,630 s each on 16 vCPUs (AMD EPYC, Intel Xeon).", "r²SCAN response to a field in VASP (again, by damped steps, as the Born charges had missed their sum rule) (98 atoms): 4,775 s on 16 vCPUs (AMD EPYC)."]}